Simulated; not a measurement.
{"material": "amorphous SiO₂/largely crystalline HfO₂ with an oxide layer of 75% Ag and 25% Mo", "family": "dipole layers between amorphous silica and largely crystalline hafnia", "design": {"dopant": "Mo", "codopant": "Ag", "share": 75}, "added_cations_1e14_per_cm2": {"Ag": 5.44, "Mo": 1.81}, "method": "Learned potentials made this structure. NEP89 quenched the two films, and PET-MAD relaxed them, and then, with every mass set to 25 u, melted the middle of the stack at 5000 K, held it at 3200 K for 4.5 ps, cooled it to 1400 K in 9 ps and then to 100 K, and relaxed it. r²SCAN at 500 eV (PAW, Γ point, dipole correction) then relaxed it for up to 12 steps, towards 0.12 eV/Å. Atoms tagged 0 stayed where the potentials put them, and those tagged 2 moved as one body. The undoped stacks' and crystalline oxides' values were calculated beforehand in the DFT code, with the same PAW files. A threshold shift is the vacuum step of a blank, which is the same stack with a layer of HfO₂, less this stack's.", "check_against_measurements": "This method missed its check: for six elements, differences between mean shifts were 0.32 V off, where 0.25 was allowed and predicting no change gives 0.44. That supports a large change's direction, and not its size. The other quantities are unchecked. No measured shift was compared for Ag. No measured shift was compared for Mo.", "limits": "There is no silicon channel, gate metal or fixed charge, and the layer was put at the interface by hand. The potentials have no explicit long-range electrostatics. PET-MAD's energies favour large dipoles more than r²SCAN's do, so it probably exaggerates differences between layers. The slab's free faces can set its gap. The melt's height is fixed by an assumed volume for each oxide, which the added thickness mostly repeats.", "note": "This is one small glass. Its step scatters from glass to glass by 0.6 to 1.2 V, depending on the layer, so only the mean of many is a prediction. A state's shares are as the DFT code divides it among the atoms, and another division would give other shares.", "zero_of_the_shifts": "The blank only adds HfO₂ to HfO₂, which should shift nothing, yet its vacuum step lies 0.26 ± 0.05 V from that of the stack with no layer, for an unknown cause. So the zero of these shifts is unsure by about that much, and those from the blank were mostly more negative than the measured ones.", "threshold_shift_of_all_cells_V": {"mean": -0.892, "standard_error": 0.084, "cells": 124, "mean_from_the_stack_with_no_layer": -0.617}, "r2SCAN": {"vacuum_step_hafnia_less_silica_eV": -0.417, "slab_gap_eV": 2.001, "highest_filled_state_shares": {"O": 0.47, "Si": 0.01, "Hf": 0.02, "Ag": 0.5, "Mo": 0.0}, "lowest_empty_state_shares": {"O": 0.35, "Si": 0.01, "Hf": 0.03, "Ag": 0.02, "Mo": 0.59}, "threshold_shift_V": -1.076, "largest_force_left_eV_per_angstrom": 0.109, "dopants": {"Ag": {"effective_coordination_number": 3.14, "oxygen_bond_angstrom": 2.325, "share_of_its_oxygens_on_Si": 0.5, "share_of_its_oxygens_on_Hf": 0.5}, "Mo": {"effective_coordination_number": 4.62, "oxygen_bond_angstrom": 1.826, "share_of_its_oxygens_on_Si": 0.2, "share_of_its_oxygens_on_Hf": 0.6}}, "Si_O_Si_bridges": 45, "oxygens_on_one_Si": 6, "O_O_bonds": 0}, "HSE06_on_that_structure": {"vacuum_step_hafnia_less_silica_eV": -0.482, "slab_gap_eV": 3.079}, "structure_from_the_learned_potentials": {"cell_angstrom": [10.5, 10.5, 29.0], "elements": "O Si Si O O Si Si O O Si O O Si O O O O O Si O O O O O O O O O Si O O Si O O O Si Si O O O Si O O O Si O O Si O O Si Si Si O Si O O O O Si O O Si Si Si O Si Si O O O O Hf Hf O Hf Hf O O O Hf Hf O O O O O O O O O O Hf O O O Hf Hf Hf O O O O O O Hf O Hf O O O O O O O O O Hf Hf Hf O O O Hf O O O Hf O O Hf Hf Hf O O Hf O O Hf O O Hf O Hf Ag O Mo Ag Ag Ag O O O O O Mo O Ag O O Ag", "tags": "10001011111010010011000010101010111011110000100001011100011010100010011012111211221212221212222112122111222112121122222121111112121121222211112211111111111111111", "positions_angstrom": [[10.367, 0.08, 10.012], [2.773, 7.508, 6.102], [5.548, 6.995, 6.906], [3.584, 1.217, 7.847], [2.94, 1.384, 10.583], [3.217, 6.475, 8.613], [10.384, 5.022, 10.608], [3.373, 1.734, 13.33], [4.685, 10.116, 9.809], [4.988, 9.486, 11.329], [8.25, 2.542, 9.206], [2.497, 7.604, 7.702], [2.794, 0.809, 12.123], [8.548, 8.969, 5.944], [0.393, 4.509, 6.681], [10.152, 8.909, 12.073], [6.854, 7.806, 7.418], [10.115, 5.268, 9.044], [4.074, 1.073, 9.423], [5.435, 7.987, 11.348], [9.142, 8.653, 8.515], [6.147, 5.694, 6.145], [2.276, 0.732, 5.715], [8.913, 0.657, 7.482], [1.401, 4.589, 10.937], [10.33, 0.14, 5.337], [1.168, 0.593, 12.313], [8.212, 4.478, 7.388], [10.334, 10.468, 11.648], [4.796, 1.503, 5.565], [9.266, 3.99, 11.162], [2.027, 4.667, 6.635], [2.929, 6.579, 10.183], [8.907, 0.533, 12.168], [5.255, 2.153, 9.754], [0.05, 9.358, 8.935], [5.358, 3.758, 9.585], [3.626, 9.905, 12.172], [6.211, 10.424, 12.063], [1.757, 7.452, 12.324], [6.69, 4.342, 6.845], [7.545, 0.778, 5.221], [4.416, 7.71, 5.95], [2.776, 3.269, 6.225], [7.464, 0.677, 11.408], [5.593, 3.934, 7.988], [2.401, 5.958, 5.667], [9.656, 5.201, 7.496], [9.346, 6.672, 6.886], [7.285, 2.284, 11.643], [8.824, 0.057, 5.95], [4.06, 2.358, 14.719], [0.499, 7.746, 11.356], [0.838, 8.242, 9.85], [1.202, 10.078, 6.042], [2.55, 5.073, 8.123], [4.798, 6.534, 8.267], [10.024, 6.442, 11.341], [4.056, 4.323, 10.322], [6.364, 1.635, 5.978], [6.7, 4.38, 10.309], [6.475, 1.238, 7.56], [7.915, 3.337, 10.582], [3.366, 1.736, 6.332], [7.773, 1.135, 8.544], [0.888, 9.844, 7.633], [2.929, 5.211, 11.087], [8.456, 7.984, 7.21], [6.737, 3.186, 5.733], [4.678, 1.233, 15.775], [7.544, 0.201, 9.848], [1.851, 8.677, 5.449], [4.508, 3.15, 19.63], [4.516, 2.121, 23.353], [9.121, 8.106, 15.985], [9.636, 1.016, 17.321], [0.906, 9.093, 19.436], [2.765, 0.973, 23.777], [6.454, 7.056, 16.748], [10.163, 5.714, 16.889], [2.763, 10.039, 22.25], [6.268, 10.037, 22.248], [6.677, 9.603, 15.451], [4.516, 3.374, 21.771], [6.258, 9.588, 20.119], [6.268, 8.664, 23.718], [9.766, 8.664, 23.729], [8.027, 8.626, 21.767], [7.666, 4.702, 17.744], [2.764, 6.226, 23.778], [9.84, 7.709, 18.74], [4.516, 0.65, 21.962], [9.763, 4.784, 22.254], [8.015, 5.902, 21.958], [6.267, 0.972, 23.776], [4.782, 9.683, 17.764], [0.546, 7.51, 16.77], [4.515, 7.372, 23.35], [9.143, 5.712, 18.625], [1.008, 8.626, 21.767], [8.018, 3.376, 21.769], [9.73, 9.896, 20.171], [5.999, 4.588, 20.112], [2.764, 2.092, 19.506], [1.015, 0.653, 21.961], [2.762, 4.785, 22.256], [4.514, 5.899, 21.963], [2.842, 5.727, 18.358], [1.167, 5.166, 14.246], [6.267, 3.414, 23.724], [1.828, 7.536, 18.502], [8.018, 0.653, 21.958], [1.509, 4.132, 18.004], [5.333, 3.305, 14.329], [1.015, 3.375, 21.774], [2.762, 8.665, 23.718], [6.266, 6.224, 23.777], [8.018, 2.12, 23.352], [6.266, 4.786, 22.253], [1.173, 4.028, 16.025], [4.517, 8.624, 21.767], [2.846, 3.123, 15.503], [2.767, 4.671, 20.131], [8.104, 8.856, 19.564], [2.172, 6.07, 16.448], [10.181, 1.917, 18.935], [10.04, 4.684, 20.022], [8.017, 7.372, 23.349], [1.181, 7.899, 14.868], [9.761, 3.412, 23.728], [1.043, 3.129, 19.693], [6.206, 0.644, 17.184], [1.012, 7.373, 23.351], [0.526, 9.855, 17.576], [9.762, 6.22, 23.779], [9.766, 10.034, 22.252], [9.766, 0.969, 23.779], [1.013, 5.9, 21.963], [4.484, 8.878, 19.554], [0.102, 2.358, 16.188], [4.444, 4.49, 17.991], [6.081, 5.691, 18.474], [2.766, 3.415, 23.729], [1.015, 2.119, 23.356], [7.469, 7.348, 11.67], [7.928, 10.117, 18.018], [2.17, 6.644, 13.958], [4.145, 8.491, 16.084], [2.956, 1.101, 17.462], [6.724, 3.816, 15.972], [7.855, 1.591, 16.433], [7.516, 6.91, 19.292], [3.287, 5.424, 12.627], [7.214, 7.102, 14.045], [3.776, 7.064, 14.528], [7.393, 7.978, 15.548], [2.737, 9.747, 20.051], [5.52, 5.482, 13.556], [5.618, 1.849, 18.637], [4.467, 6.98, 18.96], [7.02, 1.506, 14.211]]}, "structure_after_r2SCAN": {"cell_angstrom": [10.5, 10.5, 29.0], "elements": "O Si Si O O Si Si O O Si O O Si O O O O O Si O O O O O O O O O Si O O Si O O O Si Si O O O Si O O O Si O O Si O O Si Si Si O Si O O O O Si O O Si Si Si O Si Si O O O O Hf Hf O Hf Hf O O O Hf Hf O O O O O O O O O O Hf O O O Hf Hf Hf O O O O O O Hf O Hf O O O O O O O O O Hf Hf Hf O O O Hf O O O Hf O O Hf Hf Hf O O Hf O O Hf O O Hf O Hf Ag O Mo Ag Ag Ag O O O O O Mo O Ag O O Ag", "tags": "10001011111010010011000010101010111011110000100001011100011010100010011012111211221212221212222112122111222112121122222121111112121121222211112211111111111111111", "positions_angstrom": [[10.354, 0.09, 9.988], [2.773, 7.508, 6.102], [5.548, 6.995, 6.906], [3.584, 1.217, 7.847], [2.858, 1.284, 10.455], [3.217, 6.475, 8.613], [10.336, 5.022, 10.613], [3.368, 1.809, 13.06], [4.696, 10.074, 9.75], [4.974, 9.434, 11.268], [8.23, 2.542, 9.209], [2.497, 7.604, 7.702], [2.759, 0.764, 12.006], [8.548, 8.969, 5.944], [0.393, 4.509, 6.681], [10.079, 8.901, 12.018], [6.854, 7.806, 7.418], [10.115, 5.268, 9.044], [4.07, 1.029, 9.392], [5.409, 7.922, 11.263], [9.142, 8.653, 8.515], [6.147, 5.694, 6.145], [2.276, 0.732, 5.715], [8.913, 0.657, 7.482], [1.352, 4.583, 10.909], [10.33, 0.14, 5.337], [1.149, 0.552, 12.281], [8.212, 4.478, 7.388], [10.304, 10.455, 11.622], [4.796, 1.503, 5.565], [9.218, 3.984, 11.168], [2.027, 4.667, 6.635], [2.94, 6.564, 10.174], [8.889, 0.543, 12.142], [5.224, 2.128, 9.755], [0.05, 9.358, 8.935], [5.313, 3.733, 9.581], [3.61, 9.868, 12.106], [6.193, 10.346, 11.992], [1.725, 7.416, 12.207], [6.69, 4.342, 6.845], [7.545, 0.778, 5.221], [4.416, 7.71, 5.95], [2.776, 3.269, 6.225], [7.439, 0.632, 11.397], [5.593, 3.934, 7.988], [2.401, 5.958, 5.667], [9.656, 5.201, 7.496], [9.346, 6.672, 6.886], [7.241, 2.251, 11.632], [8.824, 0.057, 5.95], [4.015, 2.568, 14.377], [0.445, 7.738, 11.329], [0.82, 8.231, 9.826], [1.202, 10.078, 6.042], [2.55, 5.073, 8.123], [4.798, 6.534, 8.267], [9.93, 6.457, 11.287], [4.0, 4.284, 10.304], [6.364, 1.635, 5.978], [6.653, 4.358, 10.316], [6.475, 1.238, 7.56], [7.874, 3.326, 10.583], [3.366, 1.736, 6.332], [7.773, 1.135, 8.544], [0.888, 9.844, 7.633], [2.877, 5.194, 11.063], [8.456, 7.984, 7.21], [6.737, 3.186, 5.733], [4.649, 1.489, 15.437], [7.545, 0.19, 9.83], [1.851, 8.677, 5.449], [4.342, 3.308, 19.145], [4.333, 2.264, 22.857], [9.017, 8.467, 15.568], [9.497, 1.099, 16.876], [0.731, 9.165, 19.031], [2.582, 1.116, 23.281], [6.36, 7.322, 16.347], [9.991, 5.95, 16.428], [2.58, 10.182, 21.754], [6.085, 10.18, 21.752], [6.488, 9.84, 15.029], [4.332, 3.517, 21.276], [6.08, 9.732, 19.622], [6.085, 8.807, 23.222], [9.583, 8.806, 23.234], [7.844, 8.769, 21.271], [7.477, 4.9, 17.225], [2.58, 6.368, 23.283], [9.658, 7.845, 18.351], [4.333, 0.792, 21.466], [9.58, 4.926, 21.758], [7.832, 6.045, 21.463], [6.084, 1.115, 23.28], [4.59, 9.907, 17.312], [0.342, 7.755, 16.311], [4.332, 7.515, 22.854], [8.964, 5.872, 18.146], [0.824, 8.769, 21.271], [7.835, 3.519, 21.274], [9.559, 10.047, 19.681], [5.823, 4.763, 19.624], [2.6, 2.27, 18.973], [0.832, 0.796, 21.465], [2.579, 4.928, 21.761], [4.331, 6.042, 21.468], [2.659, 5.852, 17.866], [0.954, 5.248, 13.862], [6.084, 3.557, 23.228], [1.641, 7.642, 17.997], [7.834, 0.796, 21.462], [1.281, 4.306, 17.508], [5.202, 3.573, 13.913], [0.831, 3.517, 21.278], [2.578, 8.808, 23.222], [6.082, 6.367, 23.281], [7.834, 2.262, 22.856], [6.082, 4.929, 21.758], [1.001, 4.066, 15.532], [4.333, 8.767, 21.271], [2.732, 3.262, 15.117], [2.57, 4.844, 19.633], [7.931, 8.98, 19.108], [2.067, 6.135, 15.897], [10.041, 2.045, 18.453], [9.856, 4.825, 19.529], [7.834, 7.515, 22.854], [1.186, 8.117, 14.547], [9.578, 3.554, 23.232], [0.873, 3.289, 19.2], [6.081, 0.836, 16.799], [0.829, 7.516, 22.855], [0.405, 9.952, 17.138], [9.579, 6.363, 23.283], [9.583, 10.177, 21.756], [9.582, 1.112, 23.283], [0.83, 6.043, 21.467], [4.309, 9.031, 19.059], [-0.03, 2.376, 15.67], [4.271, 4.636, 17.507], [5.892, 5.875, 18.004], [2.582, 3.557, 23.233], [0.831, 2.262, 22.86], [7.497, 7.305, 11.256], [7.783, 10.23, 17.544], [2.17, 6.661, 13.894], [3.991, 9.008, 15.413], [2.64, 1.062, 16.97], [6.443, 4.286, 15.477], [7.734, 1.787, 16.07], [7.333, 7.042, 18.851], [3.237, 5.399, 12.601], [7.189, 7.375, 13.655], [3.818, 7.145, 14.299], [7.277, 8.263, 15.152], [2.558, 9.874, 19.57], [5.514, 5.856, 13.052], [5.508, 2.01, 18.272], [4.271, 7.148, 18.432], [7.323, 2.148, 13.974]]}, "run_times": ["melt and quench of 2 cells with the learned potential PET-MAD, 64 runs (161 atoms): 1,907 to 6,423 s each on 4 vCPUs (AMD EPYC, Intel Xeon).", "r²SCAN relaxation, 124 runs (161 atoms): 119 to 1,151 s each on 16 vCPUs (AMD EPYC, Intel Xeon).", "HSE06 single point, 4 runs (161 atoms): 482 to 932 s each on 16 vCPUs (AMD EPYC, Intel Xeon)."]}